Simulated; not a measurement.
{"formula": "C13H19AlCl2N2", "space_group": "C2/c", "property": "spin–orbit splittings at the band edges", "method": {"name": "r²SCAN with spin–orbit coupling", "program": "dft", "known_error": "In our tests on 11 semiconductors with no atom heavier than tellurium, r²SCAN's split-off energies were typically 5% under the measured ones (in Carrier and Wei, arXiv:cond-mat/0403409), while its gaps are usually too narrow, and its spin splittings have had only one test against measurement (Sakano et al., arXiv:1205.3005)."}, "notes": ["The bands, and so the gap, were made self-consistent with spin–orbit coupling, with no atom moved.", "The crystal has an inversion, which with time reversal keeps every level twofold, so no band's spins are split.", "Coordinates of k are in the reciprocal axes of the conventional cell.", "The remaining notes are on the crystal's structure and ground state.", "In a crystal of molecules, the gap in r²SCAN+rVV10 was typically 35 to 45% narrower than by G₀W₀ in our tests."], "values": {"r²SCAN_gap_without_the_coupling_eV": 3.73, "r²SCAN_gap_with_the_coupling_eV": 3.73, "valence_top_at": "Γ", "conduction_bottom_at": "near k = (0.12, 0.46, −0.08)", "valence_spin_splitting_meV": 0, "valence_spin_splitting_coefficient_α_eV_Å": 0, "conduction_spin_splitting_meV": 0, "conduction_spin_splitting_coefficient_α_eV_Å": 0}, "structure": {"cell": {"a": 13.049, "b": 10.959, "c": 11.649, "beta": 113.5}, "sites": [["N", "8f", 0.067, 0.0102, 0.2148], ["H", "4e", 0, 0.5656, 0.25], ["H", "8f", 0.0425, 0.4532, 0.4475], ["H", "8f", 0.0398, 0.2275, 0.4476], ["H", "8f", 0.1209, 0.0351, 0.5226], ["H", "8f", 0.1485, 0.146, 0.1577], ["H", "8f", 0.1621, 0.3983, 0.6835], ["H", "8f", 0.2133, 0.1209, 0.6526], ["H", "8f", 0.2149, 0.4762, 0.1276], ["H", "8f", 0.2436, 0.1268, 0.3896], ["H", "8f", 0.2638, 0.0051, 0.0957], ["Al", "4e", 0, 0.8705, 0.25], ["C", "4e", 0, 0.0793, 0.25], ["C", "4e", 0, 0.2136, 0.25], ["C", "4e", 0, 0.4669, 0.25], ["C", "8f", 0.0225, 0.2771, 0.3614], ["C", "8f", 0.0232, 0.4037, 0.3609], ["C", "8f", 0.1665, 0.0554, 0.2004], ["C", "8f", 0.1926, 0.0292, 0.6124], ["C", "8f", 0.2358, 0.4342, 0.6724], ["Cl", "8f", 0.1011, 0.2392, 0.9038]], "relaxed_in": "r²SCAN+rVV10", "starting_structure": "a measured one from the Crystallography Open Database"}, "ground_state": {"method": "r²SCAN+rVV10", "program": "dft", "energy_above_hull_meV_per_atom": 137, "magnetic_order": "none"}, "notes_on_the_results": {"notes": ["Without the coupling, neither edge is a threefold level that lies clear of the other bands, so no split-off energy is given.", "The remaining notes are on the crystal's structure and ground state.", "Its volume ends 6% smaller than in the measured structure from which it began. The calculation leaves out thermal and zero-point expansion."]}, "run_times": {"this_property": ["r²SCAN single point, 2 runs (74 atoms): 17 s (16 k-points) and 34 s (60 k-points) on 16 vCPUs (Intel Xeon).", "r²SCAN single point with band energies, 2 runs (74 atoms, 16 k-points): 18 s (bands at 38 k-points) and 61 s (bands at 58 k-points) on 16 vCPUs.", "r²SCAN+SOC single point with band energies (74 atoms, 16 k-points, with a search for the band edges over many further k-points): 27 s on 16 vCPUs (AMD EPYC).", "Together these used 42 vCPU-minutes."]}}